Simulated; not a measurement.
{"material": "amorphous In₇₂Zn₂₈ oxide", "nominal_atomic_percent": {"In": 30.51, "O": 57.63, "Zn": 11.86}, "how_its_cells_were_made": "The learned potential PET-MAD-S 1.6 cooled 6 melts of about 98 atoms (starting temperature 3100 to 3700 K) at 69 to 250 K/ps, with its pressure corrected to DFT's, to 45% of their starting temperature, and then to 300 K in a few ps. VASP, in r²SCAN+rVV10 without spin, then relaxed each glass's atoms and volume at 0 K. Springs kept the hot anions from pairing. So fast a quench leaves more disorder than a real glass has, and the composition may really crystallise or unmix.", "cells": 6, "density": {"method": "The volume that VASP's r²SCAN+rVV10 gave after the learned potential's quench.", "known_error": "It was 4% from the measured density (root mean square) in 45 oxide glasses and dense films.", "g_per_cm3": 6.61}, "thermal_conductivity": {"method": "Calculated by the harmonic theory of Allen and Feldman, in r²SCAN+rVV10 without spin, by our plane-wave PAW DFT code. That relaxed each cell's atoms again at its volume, to 0.003 eV/Å, and found its force constants by perturbation theory, at 500 eV and Γ. They were interpolated to 4×4×4 wavevectors, with the long-ranged forces of the Born charges. A mode's diffusivity sums its couplings to the others by the heat flux, and we gave that sum's delta function a Gaussian's standard deviation of 0.95 to 1 meV, which is four spacings of the lower half of the modes. The modes have Bose–Einstein statistics, and the structure is frozen at every temperature. Anharmonicity, the long free paths of sound waves, any electrons' heat and a film's interfaces are left out.", "known_error": "It usually reads low, and it failed its check on films. For about 55 bulk oxide glasses at room temperature, it gave a median 0.8 of the measured value, and 0.65 to 1.1 for eight in ten. About a quarter of those were measured as diffusivities, which we multiplied by our own heat capacities. For 19 oxide and nitride films the median was 0.8 too, but that range was 0.5 to 1.6, and it predicted the changes between one laboratory's films no better than assuming none. In–Zn and In–Ga–Zn oxides read 0.45 to 0.75, and no oxide of Hf or Zr could be checked. Other temperatures are nearly unchecked, and the cold values can be much lower still, as Si₃N₄'s was at 100 K.", "numerical_tests": "In tests on three to fourteen oxide cells each, other k-points, a higher cutoff or HSE06 moved the value at 300 K by under 2%. Twice the atoms moved Al₂O₃'s by 2%, and SiO₂'s by −1 ± 8%. VASP's force constants, with our own sum, agreed within 3% in two cells.", "cautions": ["Some of these results are doubtful; see the notes after them."], "at_300_k_w_per_m_k": 0.801, "its_standard_error_over_the_cells": 0.007, "by_cell_at_300_k_w_per_m_k": {"1": 0.827, "2": 0.787, "3": 0.784, "4": 0.819, "5": 0.799, "6": 0.787}, "thermal_diffusivity_at_300_k_mm2_per_s": 0.314, "by_temperature_w_per_m_k": {"100 K": 0.464, "150 K": 0.601, "200 K": 0.695, "250 K": 0.758, "300 K": 0.801, "400 K": 0.851, "500 K": 0.878, "600 K": 0.894}, "notes_on_the_results": {"cautions": ["In cell 1, the Bragg reflections are near or over our limit for a glass, so there may be some crystalline order.", "In cell 4, some interpolated modes away from Γ are imaginary, and are left out."]}}, "minimum_thermal_conductivity": {"method": "Cahill and Pohl's formula, for comparison, with the speeds of sound from Voigt's averages of VASP's r²SCAN+rVV10 elastic constants. For those a learned potential proposed how the ions follow a strain.", "known_error": "For about 75 oxides and nitrides, the value at 300 K was a median 1.0 times the measured one, and 0.7 to 1.6 for eight in ten. Such cells' Young's moduli average about a fifth under the measured ones, so the speeds are probably a tenth low.", "longitudinal_and_transverse_speeds_km_per_s": [4.85, 2.38], "at_300_k_w_per_m_k": 0.87, "at_high_temperature_w_per_m_k": 0.96}, "thermodynamics": {"method": "Our harmonic sums over the same r²SCAN+rVV10 modes of our DFT code, at constant volume.", "known_error": "They weren't checked against measurements. They leave out anharmonicity, expansion, the glass transition and the configurational entropy.", "heat_capacity_j_per_g_k": {"100 K": 0.18, "150 K": 0.257, "200 K": 0.315, "250 K": 0.356, "300 K": 0.385, "400 K": 0.42, "500 K": 0.44, "600 K": 0.451}, "vibrational_entropy_at_300_k_j_per_k_and_mole_of_atoms": 23.1, "zero_point_energy_mev_per_atom": 58.6}, "vibrations": {"method": "Our sums over the same harmonic r²SCAN+rVV10 modes and Allen–Feldman diffusivities of our DFT code, with the cells pooled. A participation ratio is 1 where all atoms share a mode's energy equally.", "known_error": "They weren't checked against measurements. In four cells of various glasses, VASP's wavenumbers agreed within about 5 cm⁻¹ (root mean square). So small a cell describes the lowest band poorly, and overstates a localised mode's participation ratio.", "columns": ["per cent of the modes", "their mean diffusivity in mm²/s", "per cent of the conductivity at 300 K", "their mean participation ratio at Γ", "per cent of the infrared intensity at Γ, by the Born charges of every cell"], "by_wavenumber_per_cm": {"0 to 50": [2.3, 0.772, 6.9, 0.19, 0.3], "50 to 100": [10.5, 0.454, 18.7, 0.29, 1.3], "100 to 150": [13.3, 0.403, 20.6, 0.32, 2.3], "150 to 200": [10.0, 0.375, 14.1, 0.36, 4.2], "200 to 250": [8.4, 0.255, 7.7, 0.36, 6.0], "250 to 300": [6.9, 0.174, 4.1, 0.3, 10.0], "300 to 350": [6.7, 0.204, 4.5, 0.26, 13.3], "350 to 400": [6.5, 0.252, 5.0, 0.26, 18.7], "400 to 450": [7.1, 0.271, 5.4, 0.28, 17.9], "450 to 500": [7.2, 0.268, 5.0, 0.28, 10.0], "500 to 550": [6.7, 0.234, 3.8, 0.26, 6.7], "550 to 600": [6.2, 0.198, 2.7, 0.22, 4.3], "600 to 650": [4.9, 0.121, 1.2, 0.14, 2.6], "650 to 700": [2.8, 0.057, 0.3, 0.07, 2.0], "700 to 750": [0.4, 0.035, 0.0, 0.03, 0.3], "750 to 800": [0.1, 0.0, 0.0, 0.02, 0.0]}}, "dielectric_response": {"method": "Perturbation theory in r²SCAN+rVV10 by our DFT code, on a shifted 2×2×2 mesh, with the ions' part from the harmonic modes at Γ. One soft mode can dominate that part in a cell, so these are medians over every cell.", "known_error": "These weren't themselves checked against measurements. In 356 oxide cells both constants were a median 2% above those of a method in VASP, whose static constant erred by about 25% against measured oxides. That one was 1.6 to 1.8 times too high for five of nine films with much La or Zr, and only 0.4 to 0.6 of the four highest measured constants, those of Nb₂O₅, SrTa₂O₆, LaLuO₃ and a bismuth borate.", "electronic_dielectric_constant": 4.56, "static_dielectric_constant": 15.9, "mean_born_charges_e": {"In": 3.24, "O": -2.15, "Zn": 2.14}}, "notes_on_the_results": {"remarks": ["3 of the 6 melts showed Bragg peaks at first, and ended amorphous only when cooled again, faster."]}, "run_times": ["r²SCAN+rVV10 relaxation, perturbation theory with a field and Allen–Feldman sums in our DFT code, 6 runs (97 to 99 atoms): 637 to 767 s each on 16 vCPUs (AMD EPYC)."]}